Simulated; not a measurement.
{"formula": "PbSe", "space_group": "Fm-3m", "property": "the band gap in LAK, TASK, mTASK or HLE17, semilocal stand-ins for a hybrid", "method": {"name": "a meta-GGA made for gaps, starting from the crystal as relaxed in r²SCAN+rVV10", "program": "VASP 6.6.1", "settings": {"functional": "TASK"}, "run_in": "TASK", "in_general": "Each meta-GGA is self-consistent on the ground state's structure and magnetic order, without spin–orbit coupling. In our tests against measured gaps, mean errors for s–p semiconductors and wide-gap insulators were: TASK +0.1 and −0.5 eV, mTASK +0.4 and +0.5, LAK −0.2 and −2.4, HLE17 −0.3 and −1.7, and r²SCAN −0.6 and −2.5. All were low for oxides with empty d shells, and TASK averaged −0.7 in oxides and fluorides. VASP gives the levels, and our own scripts find the band edges. Any check in GPAW calls Libxc through a wrapper of our own for LAK and HLE17, and makes some of its PAW files afresh.", "caveats": ["With Tl, Pb or Bi, TASK's gaps lay 0.9 eV over the measured ones on average in our 15 tests, partly for want of spin–orbit coupling."]}, "notes": ["With Tl, Pb or Bi, TASK's gaps lay 0.9 eV over the measured ones on average in our 15 tests, partly for want of spin–orbit coupling."], "structure": {"cell": {"a": 6.14}, "sites": [["Pb", "4a", 0, 0, 0], ["Se", "4b", 0.5, 0.5, 0.5]], "relaxed_in": "r²SCAN+rVV10", "starting_structure": "a measured one from the Crystallography Open Database"}, "values": {"band_gap_in_TASK_in_eV": 1.33, "excess_of_the_least_direct_gap_over_the_band_gap_in_TASK_in_eV": 0}, "notes_on_the_results": {"notes": ["Band gap in TASK, by VASP, on the structure that r²SCAN+rVV10 gave: 1.33 eV, direct, at L.", "Band gap in r²SCAN+rVV10 itself, by our DFT code in the ground state: 0.57 eV, direct, at L."]}, "run_times": {"this_calculation": ["VASP, TASK ground state and band-edge search (2 atoms, 7×7×7 k-mesh): 36 s on 16 vCPUs (AMD EPYC)."]}}